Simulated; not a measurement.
{"formula": "Sr3GeS4", "space_group": "Pmn2_1", "property": "second-order optical susceptibility", "method": {"name": "r²SCAN perturbation theory to third order, for the electrons at low frequency with the ions held, on the structure from r²SCAN+rVV10", "program": "The DFT code, with our own scripts for the figures over directions", "known_error": "In our tests on 17 crystals with gaps over 1.5 eV in r²SCAN, a main entry was typically 15% from the one measured with infrared light and at worst 3 times it, in NaNO₂, and small entries were far rougher."}, "notes": ["The response has local fields but no excitons, and keeps r²SCAN's own gap, which is about 2.4 eV on its k-mesh, though a mesh can miss the band edges.", "d is half of χ⁽²⁾, in Voigt's notation with x, y and z along a, b and c. Symmetry, and Kleinman's at low frequency, gives the entries that aren't listed, and all change sign in the inverted crystal.", "A powder's d is Kurtz and Perry's root mean square over orientations, which ignores phase matching. The largest d is a size, without its sign.", "The remaining notes are on the crystal's structure and ground state.", "The gap in r²SCAN+rVV10 is typically 20 to 30% too narrow, by our tests."], "caution": "Some of these results are doubtful; see the notes after them.", "structure": {"cell": {"a": 11.847, "b": 5.963, "c": 5.966}, "sites": [["Sr", "2a", 0, 0.2444, 0], ["Sr", "4b", 0.2499, 0.249, 0.4967], ["Ge", "2a", 0, 0.7767, 0.4672], ["S", "2a", 0, 0.1764, 0.4975], ["S", "2a", 0, 0.7471, 0.068], ["S", "4b", 0.2487, 0.7496, 0.4949]], "relaxed_in": "r²SCAN+rVV10", "starting_structure": "a calculated one from the Alexandria database"}, "values": {"powder_d_pm_per_V": 7.51, "largest_d_with_pump_and_harmonic_polarised_alike_pm_per_V": 13.8, "light_polarised_for_that_d": "along c", "d_pm_per_V": {"d33": 13.8, "d31": 5.67, "d32": -0.5}, "refractive_indices_for_light_polarised": {"along a": 2.338, "along b": 2.251, "along c": 2.255}, "miller_ratio_pm_per_V": 0.101}, "ground_state": {"method": "r²SCAN+rVV10", "program": "dft", "energy_above_hull_meV_per_atom": 56, "magnetic_order": "none"}, "notes_on_the_results": {"notes": ["Miller's ratio is the powder's d over the cube of the mean linear susceptibility. The run bounds its own numerical error at 0.01 pm/V in an entry of d.", "A polar vibration, at 15 cm⁻¹, is too near zero to tell whether the crystal would distort."]}, "run_times": {"this_property": ["r²SCAN DFPT Raman tensors and χ⁽²⁾ with their ground state (16 atoms, 32 k-points, 196-point k-mesh for the density and further k-points of its own for the field's response): 15 min on 16 vCPUs (Intel Xeon)."]}}